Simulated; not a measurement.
{"formula": "Li3CrO4", "space_group": "P2_12_12_1", "property": "relaxed structure and formation energy", "method": {"name": "r²SCAN+U (U = 1 eV on Cr)", "program": "dft", "known_error": "On oxides and halides with a U in our tests, it missed measured formation enthalpies by 0.03 eV per atom and volumes by 1% on average. Its competing phases and elements may have used any of our builds. Put on one zero, their energies agreed within 0.13 meV per atom in nine of ten, but about one magnetic run in fifty ended in another state."}, "notes": ["A learned potential took the relaxation's first steps, and DFT finished it. No distortion of lower symmetry was looked for, except any that an order of spins or orbitals brings, so the crystal may be unstable against one.", "The hull is built from a list of measured and predicted phases of these elements, in the same method. Most of those were relaxed by a learned potential and then loosely by DFT, which in a few left the potential's cell as it was.", "The energies of the metals with a U, and of O₂, F₂ and Cl₂, each have a shift that is fitted to measured formation enthalpies.", "A label such as Li1 counts that element's sites, in the structure's order.", "The formation energy is relative to bcc Li, Cr's fitted energy and O₂'s fitted energy.", "r²SCAN+U can choose the wrong magnetic order, or give one to a crystal that really has none.", "With a U, an order of the d orbitals can distort a crystal far more than it really does."], "caution": "Some of these results are doubtful; see the notes after them.", "values": {"formation_energy_eV_per_atom": -2.168, "energy_above_hull_meV_per_atom": 6, "band_gap_eV": 0.58, "gap_is_direct": false, "least_direct_gap_eV": 0.61, "density_g_per_cm3": 2.67, "volume_Å3_per_atom": 10.63, "magnetic_order": "ferromagnetic", "kind_of_order_is_decided_in_this_method": true, "net_moment_μB_per_formula_unit": 1.0, "dimensions_of_bonding": 3, "is_polar": false, "nearest_neighbours_Å": {"Cr–O": 1.7, "Li–O": 1.92}, "neighbours": {"Li1, Li2 and Li3": "4 O at 1.92 to 2.03 Å [LiO₄, with angles of 93 to 126°]", "Cr": "4 O (3 at 1.70 and 1 at 1.71 Å) [CrO₄ tetrahedron]", "O1, O2, O3 and O4": "1 Cr at 1.70 to 1.71 Å and 3 Li at 1.92 to 2.03 Å"}, "shortest_distances_of_other_pairs_Å": {"Li–Li": 2.69, "Li–Cr": 3.02}, "lowest_mixture_of_other_formulas": [{"formula": "Li2CrO4", "space_group": "R-3", "share_of_atoms": 0.438, "formation_energy_eV_per_atom": -2.08, "structure_is_from": "the Materials Project"}, {"formula": "Li2CrO3", "space_group": "C2/c", "share_of_atoms": 0.375, "formation_energy_eV_per_atom": -2.249, "structure_is_from": "the Materials Project"}, {"formula": "Li2O", "space_group": "Fm-3m", "share_of_atoms": 0.188, "formation_energy_eV_per_atom": -2.031, "structure_is_from": "the Materials Project"}], "energy_above_that_mixture_meV_per_atom": -34}, "structure": {"cell": {"a": 5.026, "b": 6.281, "c": 10.775}, "sites": [["Li", "4a", 0.1872, 0.2465, 0.4156], ["Li", "4a", 0.1926, 0.754, 0.4168], ["Li", "4a", 0.1973, 0.0034, 0.172], ["Cr", "4a", 0.1847, 0.4974, 0.6637], ["O", "4a", 0.1548, 0.9981, 0.8375], ["O", "4a", 0.1993, 0.2818, 0.0896], ["O", "4a", 0.2043, 0.4972, 0.3122], ["O", "4a", 0.2146, 0.7256, 0.0879]], "relaxed_in": "r²SCAN+U (U = 1 eV on Cr)", "before_relaxation": {"source": "a calculated one from the Materials Cloud three-dimensional crystals database, as copied in the data set Massive Atomic Diversity", "space_group": "Pnma", "cell": {"a": 10.759, "b": 6.282, "c": 5.034}, "sites": [["Li", "4c", 0.078, 0.25, 0.1968], ["Li", "8d", 0.1657, 0.5036, 0.809], ["Cr", "4c", 0.4133, 0.25, 0.8146], ["O", "4c", 0.0619, 0.25, 0.7965], ["O", "4c", 0.4129, 0.25, 0.1529], ["O", "8d", 0.1615, 0.5287, 0.2043]]}}, "notes_on_the_results": {"notes": ["The crystal's relaxation began in space group Pnma with 32 atoms in the primitive cell, and didn't keep that symmetry.", "Through their 4 O, Li1 and Li2 each share an edge with 1 Li, and corners with 6 Li (Li–O–Li 103 to 112°) and 4 Cr. Through its 4 O, Li3 shares edges with 2 Li, and corners with 4 Li (Li–O–Li 104 to 112°) and 4 Cr. Through its 4 O, Cr shares corners with 12 Li.", "The crystal lies 6 meV per atom above another structure of this formula, one from the Materials Project in space group Pmn2_1. That structure has a formation energy of −2.174 eV per atom and 10.4 Å³ per atom, and is listed with 16 atoms in its primitive cell. On its own mesh of k-points, that structure's gap is 0.6 eV in r²SCAN+U (a full calculation may find another magnetic order, and a gap that differs by about 1 eV).", "Occupations of the d shells' natural orbitals, out of 1 for each spin, with U = 1 eV on Cr: Cr, majority 0.96, 0.43, 0.42 × 2, 0.38 and minority 0.38 × 2, 0.36, 0.32, 0.26.", "The electrons with a U may settle in several states, and this is the lowest that a search found in this cell. The orbitals with a U have less symmetry than the starting structure, and the atoms were free to follow.", "The band gap is indirect, from the zone-boundary point k = (0, 0, 0.5) to a point near k = (0.41, 0, 0). Both edges of the gap belong to the majority spin. The least direct gap within one spin lies at Γ. Here k is in the reciprocal axes of the conventional cell.", "In our tests on oxides of tetravalent or pentavalent Cr, so narrow a gap in r²SCAN with a U was typically a quarter of HSE06's. So it may be several times too narrow, though the only one that we could set against measurement was too wide."]}, "run_times": {"relaxation_and_ground_state": ["The learned potential PET-OMat, first guess at the structure, which DFT may not use (32 atoms): 9 s on 4 vCPUs (AMD EPYC).", "r²SCAN+U single point, 7 runs (32 atoms): from 24 s (18 k-points, spin-polarised, light settings) to 49 s (36 k-points, spin-polarised) on 4 vCPUs (AMD EPYC), summing to 4.0 min.", "r²SCAN+U single point, 17 runs (spin-polarised): from 17 s (32 atoms, 64 k-points, light settings) to 3.4 min (128 atoms, 32 k-points, light settings) on 16 vCPUs (AMD EPYC), summing to 11 min.", "r²SCAN+U search for the lowest filling of the orbitals, 3 runs (32 atoms, 8 k-points, spin-polarised, light settings): 23 s to 9.1 min each on 4 vCPUs (AMD EPYC), summing to 15 min.", "r²SCAN+U relaxation, 7 runs (spin-polarised): from 25 s (32 atoms, 60 k-points, 2 steps) to 5.5 min (128 atoms, 36 k-points, 3 steps) on 16 vCPUs (AMD EPYC), summing to 11 min.", "r²SCAN+U single point with band energies, 2 runs (32 atoms, 144 k-points, spin-polarised): 60 s (bands at 42 k-points) and 65 s (bands at 89 k-points) on 16 vCPUs (AMD EPYC).", "Together these used 7.7 vCPU-hours."]}}